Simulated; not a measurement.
{"formula": "Ga2SiTe", "space_group": "I-42d", "property": "second-order optical susceptibility", "method": {"name": "r²SCAN perturbation theory to third order, for the electrons at low frequency with the ions held, on the structure from r²SCAN+rVV10", "program": "The DFT code, with our own scripts for the figures over directions", "known_error": "In our tests on CdTe, ZnGeP₂, GaAs and ZnO, whose gaps in r²SCAN are under 1.5 eV, the largest entries were 1.2, 1.2, 1.35 and 3.2 times those measured with infrared light (ZnO's by Zu et al., arXiv:2304.14532), and a smaller entry was far rougher."}, "notes": ["The response has local fields but no excitons, and keeps r²SCAN's own gap, which is about 1.1 eV on its k-mesh, though a mesh can miss the band edges.", "d is half of χ⁽²⁾, in Voigt's notation with x, y and z along a, b and c. Symmetry, and Kleinman's at low frequency, gives the entries that aren't listed, and all change sign in the inverted crystal.", "A powder's d is Kurtz and Perry's root mean square over orientations, which ignores phase matching. The largest d is a size, without its sign.", "A direction in square brackets is a lattice vector's.", "The values leave out spin–orbit coupling.", "The remaining notes are on the crystal's structure and ground state.", "Without spin–orbit coupling, a narrow gap in r²SCAN+rVV10 of a compound of Sb, Te, Hg or Tl can be too wide as well as too narrow.", "With spin–orbit coupling a gap in r²SCAN+rVV10 is usually too narrow, so it needn't be nearer the real one than the gap without."], "values": {"powder_d_pm_per_V": 123, "largest_d_with_pump_and_harmonic_polarised_alike_pm_per_V": 168, "light_polarised_for_that_d": "along [221]", "d_pm_per_V": {"d14": -145}, "refractive_indices_for_light_polarised": {"across c": 3.506, "along c": 3.468}, "miller_ratio_pm_per_V": 0.087}, "structure": {"cell": {"a": 5.882, "c": 11.786}, "sites": [["Ga", "8d", 0.2003, 0.25, 0.125], ["Si", "4a", 0, 0, 0], ["Te", "4b", 0, 0, 0.5]], "relaxed_in": "r²SCAN+rVV10", "starting_structure": "a calculated one from the Alexandria database"}, "ground_state": {"method": "r²SCAN+rVV10", "program": "dft", "energy_above_hull_meV_per_atom": 28, "magnetic_order": "none"}, "notes_on_the_results": {"notes": ["Miller's ratio is the powder's d over the cube of the mean linear susceptibility. The run bounds its own numerical error at 0.01 pm/V in an entry of d."]}, "run_times": {"this_property": ["r²SCAN DFPT Raman tensors and χ⁽²⁾ with their ground state (8 atoms, 4×4×4 k-mesh, 9×9×9 k-mesh for the density and further k-points of its own for the field's response): 15 min on 16 vCPUs (AMD EPYC)."]}}